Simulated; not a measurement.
{"formula": "CaAg2ZrF8", "space_group": "I-4", "property": "lattice thermal conductivity", "of": {"temperature_K": 300}, "method": {"name": "harmonic phonons by finite displacements in r²SCAN", "program": "Our DFT code for the forces and phonopy 4.13 for the interpolation, with our own scripts for the force constants and sums", "known_error": "In our tests of r²SCAN, 11 of 136 crystals with a measured structure had an imaginary mode, and in 7 crystals whose lowest mode was at 20i to 73i cm⁻¹, VASP's lay within 9 cm⁻¹ of it."}, "notes": ["Wavevectors q are in the reciprocal axes of the conventional cell.", "The remaining notes are on the crystal's structure and ground state.", "r²SCAN puts Cu's and Ag's filled d levels too high, so such a compound's gap is typically 1 to 2 eV too narrow, and can close."], "structure": {"cell": {"a": 5.786, "c": 10.051}, "sites": [["Ag", "2a", 0, 0, 0], ["Ag", "2c", 0, 0.5, 0.25], ["Ca", "2b", 0, 0, 0.5], ["Zr", "2d", 0, 0.5, 0.75], ["F", "8g", 0.1566, 0.3341, 0.9172], ["F", "8g", 0.1869, 0.2121, 0.679]], "relaxed_in": "r²SCAN", "starting_structure": "a calculated one, made by putting other elements into a structure from the Materials Project or the Crystallography Open Database and relaxing it with the learned potential PET-OMat"}, "values": {"conductivity_W_per_m_K": null}, "ground_state": {"method": "r²SCAN", "program": "our DFT code", "energy_above_hull_meV_per_atom": 36, "magnetic_order": "none"}, "notes_on_the_results": {"notes": ["No conductivity was calculated, since the Boltzmann equation needs every phonon to be real.", "There are imaginary modes at 3 of the 4 wavevectors that were calculated. The lowest calculated mode is 34i cm⁻¹ at q = (1/2, 1/2, 0). It has 57% of its kinetic energy on Ag and 35% on F. So the crystal would distort at 0 K, unless zero-point motion prevents it. Heat can make such a structure stable, which harmonic phonons can't show."]}, "run_times": {"this_property": ["Our DFT code, r²SCAN single point, 21 runs (12 atoms, 128 k-points): 19 to 32 s each on 4 vCPUs (AMD EPYC), summing to 9.0 min.", "Our DFT code, r²SCAN single point, 64 runs (24 atoms, 64 k-points): 13 to 21 s each on 16 vCPUs (AMD EPYC), summing to 18 min.", "Our DFT code, r²SCAN DFPT permittivity and Born charges with their ground state (12 atoms, 5×5×5 k-mesh, further k-points of its own for the field's response): 17 s on 16 vCPUs (AMD EPYC).", "phonopy, phonon spectrum and thermal properties from given force constants (12 atoms): 4 s on 4 vCPUs (AMD EPYC).", "phonopy, phonon density of states from given force constants (12 atoms): 2 s on 4 vCPUs (AMD EPYC).", "Together these used 5.6 vCPU-hours."]}}